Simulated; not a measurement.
{"property": "adsorption energy", "adsorbate": "AsH3", "adsorbate_name": "arsine", "adsorbate_formula": "H3As", "surface": "TiN(111), with a full layer of NH in the places of the next N", "series": ["Adsorption of the hydrides of Ge, As, Se and Br on TiN(111), with a full layer of NH in the places of the next N, changing the element", "Adsorption of the hydrides of group 15 on TiN(111), with a full layer of NH in the places of the next N, changing the element", "Adsorption of the compounds MH3 on TiN(111), with a full layer of NH in the places of the next N, changing the central atom M", "Adsorption of AsH3 on NHx-ended nitrides, changing the nitride", "Adsorption of AsH3 on TiN(111), changing how the surface is ended"], "definition": "The energy of the slab with one adsorbate, less those of the relaxed clean slab and the free adsorbate, so that a negative one means binding. It has no zero-point, thermal or spin–orbit term.", "method": "Plane-wave PAW DFT, with a dipole correction and Gaussian smearing of 0.2 eV, extrapolated to none. r²SCAN+rVV10 relaxed the slabs at a cutoff of 570 eV with a shifted 2×2 mesh, and their energies are single points with a shifted 3×3 mesh. rev-vdW-DF2 and vdW-DF2 each relaxed the lowest structure and its references again, with no search of its own (so a looser form may be lower in it) and with the slab scaled to its own lattice, at 510 eV (570 for vdW-DF2). The free adsorbate is in a box, at Γ with 0.01 eV of smearing. The DFT code's cutoffs are the middle of a smooth edge, and its single points have its search for lower electronic states. The slab's runs have no spin.", "slab": "The slab was cut from the bulk crystal, with 7 atomic layers, of which 4 are Ti. The lowest 3 are held at the bulk's places. A held layer of O covers its back. Its cell has 48 Ti, 48 N, 12 H and 12 O, and one adsorbate on one side, which is 1.08 per nm².", "search": "The learned potential PET-MAD with D3 and another learned potential proposed poses from 208 starts and 48 further moves. DFT took a few steps in 10 trials, and went on to relax 4. The search was for the whole molecule, and didn't look for its reactions, whose products may lie much lower. Starts were put in contact, so a barrier may lie between the gas and a structure here.", "known_errors": "This sort of face wasn't checked against measurements. On others r²SCAN+rVV10 mostly bound small adsorbates too strongly, with mean errors of 23% for atoms, radicals and CO on bare metals, 31% for other molecules there and 41% on bare conducting compounds. Against the RPA on its own structures, on Cu, Ru, Mo and TiN, r²SCAN+rVV10 bound molecules more strongly by 0.42 eV on average (44%, in 38 cases), and atoms and radicals by 0.45 eV (12%, in 17). rev-vdW-DF2 did so by 21% and 13%. In 70 random cases, two searches that were at least as thorough as this one differed by over 0.05 eV in five (by up to 1.2 eV, or about 50%), and in a sixth only one of them found a minimum with the molecule whole. So a lower structure is missed in a few per cent or more. In 25 cases, 1.3 to 2 times the area moved the energy by 0.02 eV on average (1%), and 0.19 at most. On ten metallic faces two more held layers moved CO's and O's energies by 0.06 eV on average (2%), and by 0.13 at most.", "notes": ["The full, ordered layer is an idealised ending."], "adsorption_energy_eV": {"r²SCAN+rVV10": -0.23, "rev-vdW-DF2": -0.2, "vdW-DF2": -0.22}, "agreement": "The 3 functionals agree on the sign. They span 0.03 eV, or 13% of r²SCAN+rVV10's value.", "in_r²SCAN+rVV10": {"geometry": {"about": "A bond here is a distance within 0.4 Å of the sum of two covalent radii, or 0.3 Å with H.", "binding": "No atom of it is within bonding distance of the surface, and it has no ordinary hydrogen bond.", "pair_that_comes_nearest_to_a_bond_ang": {"adsorbate As to surface H": 2.88}, "height_of_its_lowest_As_over_the_outermost_N_ang": 3.33, "its_most_changed_bonds_free_and_adsorbed_ang": {"As–H": [[1.516, 1.519], [1.516, 1.518], [1.516, 1.518]]}, "largest_move_in_the_slab_but_for_H_ang": {"Ti": 0.01}, "shortest_distance_to_its_periodic_images_ang": 8.51}, "parts_of_the_energy_eV": {"straining_the_slab": 0.01, "straining_the_adsorbate": 0.0, "joining_the_two_in_those_shapes": -0.24}, "rVV10's_term_within_the_whole_eV": -0.15, "bader_charges_e": {"net_on_the_adsorbate's_atoms": 0.0}, "dipole_of_the_free_adsorbate_debye": 0.24, "work_function_clean_and_covered_eV": [2.49, 2.53], "vibrations": {"about": "Harmonic and unscaled. The slab is fixed. Modes against the surface are rough, and those under 100 cm⁻¹ aren't listed.", "free_per_cm": [2204, 2204, 2187, 1021, 1020, 929], "adsorbed_per_cm": [2189, 2186, 2169, 1015, 1011, 922, 166, 130], "change_of_zero_point_energy_on_adsorption_eV": 0.02}, "structure": {"about": "In Å, from the slab's nearest atom, with z along the outward normal.", "cell_ang": [[10.347, 0.0, 0.0], [-5.174, 8.961, 0.0], [0.0, 0.0, 27.0]], "adsorbate": ["As 1.87 0.03 2.32", "H 1.27 0.01 3.72", "H 0.91 1.11 1.86", "H 0.94 -1.07 1.85"], "nearest_atoms_of_the_slab": ["H 0.00 0.00 0.00", "H 2.69 -1.51 0.00", "H 2.70 1.52 0.00", "H 0.06 3.00 0.01", "H 0.06 -2.99 0.01", "N 0.07 0.01 -1.01", "N 2.66 -1.48 -1.01", "N 2.66 1.51 -1.01", "N 0.07 3.00 -1.00", "N 0.07 -2.97 -1.00"]}}, "as_the_other_functionals_relaxed_it": {"rev-vdW-DF2": {"lattice_longer_by_percent": 0.1, "distance_from_its_As_to_H_ang": 2.9}, "vdW-DF2": {"lattice_longer_by_percent": 2.5, "distance_from_its_As_to_H_ang": 2.88}}, "orbital_levels_from_the_vacuum_eV": {"about": "An empty level within 1.2 eV of the vacuum is left out.", "r²SCAN+rVV10": {"free_adsorbate": {"highest_filled": -7.06}}}, "runs_below": "They are those on the slab with its adsorbate, and any that ran out of memory. The references' had like inputs, and are left out with their warnings. The first steps were stopped after six on purpose, which the DFT code can call a failure.", "run_times": ["relaxations with a learned potential, and not DFT (124 atoms): 16 s on one shared H100.", "search for poses with the learned potential PET-MAD-S 1.6.0 and D3 (124 atoms): 1,206 s on 16 vCPUs (AMD EPYC).", "r²SCAN+rVV10 first steps from several poses in the DFT code, 3 runs (124 atoms): 337 to 1,080 s each on 8 vCPUs (AMD EPYC, Intel Xeon).", "r²SCAN+rVV10 relaxation, 2 runs (124 atoms): 87 to 96 s each on 8 vCPUs (AMD EPYC, Intel Xeon).", "r²SCAN+rVV10 forces at displaced structures, for vibrations, in the DFT code (124 atoms): 1,938 s on 8 vCPUs (AMD EPYC).", "r²SCAN+rVV10 single point, 4 runs (124 atoms): 428 to 739 s each on 8 vCPUs (AMD EPYC).", "rev-vdW-DF2 relaxation (124 atoms): 217 s on 8 vCPUs (AMD EPYC).", "rev-vdW-DF2 single point (124 atoms): 108 s on 8 vCPUs (AMD EPYC).", "vdW-DF2 relaxation (124 atoms): 618 s on 8 vCPUs (AMD EPYC).", "vdW-DF2 single point (124 atoms): 214 s on 8 vCPUs (Intel Xeon)."]}